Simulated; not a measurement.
{"formula": "PaU4O10", "space_group": "I4/m", "property": "Bader charges", "method": {"name": "r²SCAN+U (U = 1 eV on uranium), with Bader's analysis of the density", "program": "our DFT code", "known_error": "In our tests on over 100 crystals, our DFT code's and VASP's mean charges of an element differed by 0.01 e in the median, and by about 0.3 e at most, in perchlorates, where our DFT code's match a calculation with all the electrons."}, "notes": ["A Bader charge is not an oxidation state: in a salt it's usually smaller, and in an alloy it also counts how the atoms share the space.", "Our own script averages the atoms' charges, and gives any maximum of the density on a bond between two like atoms of a non-metal or metalloid to those atoms.", "Electrons between the atoms, as in an electride, count as an atom's unless the density has a maximum there.", "The values leave out spin–orbit coupling.", "The remaining notes are on the crystal's structure and ground state.", "Few compounds of Pa have been made, so a missing competing phase is likelier than usual.", "The ground state's moments on uranium are the spins alone, without the orbital moments that spin–orbit coupling brings. The real moments on uranium, and their order, may be quite different, or they may vanish.", "r²SCAN+U can choose the wrong magnetic order, or give one to a crystal that really has none."], "caution": "The crystal's structure or ground state is in some doubt; see the notes after the results.", "structure": {"cell": {"a": 8.644, "c": 5.506}, "sites": [["Pa", "2a", 0, 0, 0], ["U", "8h", 0.201, 0.4011, 0], ["O", "4d", 0, 0.5, 0.25], ["O", "16i", 0.1031, 0.1912, 0.2444]], "relaxed_in": "r²SCAN+U (U = 1 eV on uranium)", "starting_structure": "a calculated one from the Alexandria database"}, "values": {"mean_charges_e": {"Pa": 2.93, "U": 2.56, "O": -1.32}, "mean_basin_volumes_Å3": {"Pa": 15.2, "U": 16.5, "O": 12.5}}, "ground_state": {"method": "r²SCAN+U", "program": "our DFT code", "energy_above_hull_meV_per_atom": 7, "magnetic_order": "ferromagnetic"}, "notes_on_the_results": {"notes": ["The remaining notes are on the crystal's structure and ground state.", "r²SCAN puts the filled 5f levels of protactinium too high and the empty ones too low, which can close a gap, and then makes its magnetic order unreliable. Such salts are usually insulators, so the real crystal may well have a gap."]}, "run_times": {"this_property": ["Our DFT code, r²SCAN+U single point with Bader charges (15 atoms, 768 k-points, spin-polarised): 2.0 min on 16 vCPUs (Intel Xeon)."]}}